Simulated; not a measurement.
{"formula": "MnTe", "space_group": "P6_3/mmc", "property": "magnetic ordering temperature, exchange couplings and magnons", "method": {"name": "r²SCAN linear response, with a classical Monte Carlo", "program": "The DFT code and UppASD 6.0.2"}, "notes": ["The spins are turned slightly, with all the electrons free to relax, and the energy is mapped on E = −Σ J e·e over pairs of unit vectors, so a positive J favours parallel spins.", "The magnons are from linear spin-wave theory without anisotropy.", "The Curie–Weiss temperature is much rougher than an ordering temperature, and can have the wrong sign where couplings compete.", "A coupling's neighbours are the number of such pairs that an atom of its first site has, on average.", "With the same couplings, quantum spins S would have mean-field and Curie–Weiss temperatures (S + 1)/S times as large as these classical ones.", "The values leave out spin–orbit coupling.", "The remaining notes are on the crystal's structure and ground state.", "A real form can lie above another if it is made at high pressure or temperature. DFT can also misrank two forms, as r²SCAN puts rutile above anatase, and hcp Co above bcc.", "With spin–orbit coupling a gap in r²SCAN is usually too narrow, so it needn't be nearer the real one than the gap without.", "r²SCAN can choose the wrong magnetic order, or give one to a crystal that really has none."], "caution": "The crystal's structure or ground state is in some doubt; see the notes after the results.", "values": {"neel_temperature_K": 351, "mean_field_temperature_K": 474, "curie_weiss_temperature_K": -537, "model_keeps_the_order": true, "magnon_bandwidth_meV": 54, "fastest_magnon_speed_km_per_s": 24, "slowest_magnon_speed_km_per_s": 16, "mean_spins_with_what_they_induce_μB": {"Mn": 4.76}, "chief_couplings": [{"pair": "Mn–Mn", "distance_Å": 3.31, "neighbours": 2, "spins": "opposed", "J_meV": -32.3}, {"pair": "Mn–Mn", "distance_Å": 4.13, "neighbours": 6, "spins": "parallel", "J_meV": 0.43}, {"pair": "Mn–Mn", "distance_Å": 5.29, "neighbours": 12, "spins": "opposed", "J_meV": -5.0}, {"pair": "Mn–Mn", "distance_Å": 7.8, "neighbours": 12, "spins": "parallel", "J_meV": -0.38}, {"pair": "Mn–Mn", "distance_Å": 8.9, "neighbours": 12, "spins": "opposed", "J_meV": -0.38}, {"pair": "Mn–Mn", "distance_Å": 9.75, "neighbours": 6, "spins": "parallel", "J_meV": -1.0}, {"pair": "Mn–Mn", "distance_Å": 9.75, "neighbours": 6, "spins": "parallel", "J_meV": 0.0}]}, "measured": ["The measured magnetic order is antiferromagnetic, with ferromagnetic planes stacked antiferromagnetically along c (quoted by Kriegner et al., Nature Communications, 2016).", "The measured Néel temperature is 306.8 K, by neutron diffraction, on a single crystal (Pan et al., arXiv:2610.13444, 2026).", "The measured Weiss temperature is −585 K, from the magnetic susceptibility (quoted by Alaei et al., arXiv:2411.11985, 2024).", "A real order can be non-collinear, or repeat over a longer distance than any of the few arrangements that are calculated.", "A measured Weiss temperature is the intercept of a fit, and depends on the range that is fitted and on the crystal field as well as on the exchange.", "Measured: Curie-Weiss temperature -690 K (hexagonal, polycrystal, magnetic susceptibility).", "Measured: Néel temperature 307 K (thermopower in magnetic field).", "Measured: Néel temperature 307 K (NiAs (B8_1) type, from susceptibility maximum, resistivity and specific heat anomalies)."], "structure": {"cell": {"a": 4.133, "c": 6.616}, "sites": [["Mn", "2a", 0, 0, 0], ["Te", "2c", "1/3", "2/3", 0.25]], "relaxed_in": "r²SCAN", "starting_structure": "a calculated one from the Materials Project"}, "ground_state": {"method": "r²SCAN", "program": "dft", "energy_above_hull_meV_per_atom": 48, "magnetic_order": "antiferromagnetic"}, "notes_on_the_results": {"notes": ["In this calculation it is an insulator.", "All of one atom's couplings add up to: Mn +122 meV. In such a sum each counts as positive where it favours this order. The model fades them out between 7 and 14 Å, and each sum is of the faded ones, though the chief couplings are given whole. In the model, parallel spins lie 131 meV per spin above this order, with the structure held.", "In the model this order is stable against every small turn, so no spiral, canting or other order lies lower.", "The response is on a k-mesh of 160 points, with a smearing of 0.05 eV.", "For Cr, Mn, Fe and Ni, r²SCAN's couplings are usually too strong (judging by Alaei et al., arXiv:2504.15764). Classical spins order too low, which partly hides that in the temperature.", "The remaining notes are on the crystal's structure and ground state.", "The crystal's relaxation began in space group Pnma with 8 atoms in the primitive cell, and ended within 0.03 Å of the higher symmetry of space group P6_3/mmc.", "The crystal lies 48 meV per atom above another structure of this formula, one from our own calculations in space group P4/nmm.", "Without a U, the gap in r²SCAN of a compound with moments on an open d shell can be several times too narrow."]}, "run_times": {"this_property": ["r²SCAN single point (8 atoms, 90 k-points, spin-polarised, light settings): 16 s on 4 vCPUs (Intel Xeon).", "r²SCAN single point with exchange couplings (8 atoms, 160 k-points, spin-polarised): 2.9 min on 16 vCPUs (Intel Xeon).", "UppASD, classical Heisenberg Monte Carlo temperature scan with the model's ground state and spin waves (4 spins and 448 couplings per cell, supercells of some thousands of spins): 2.9 min on 2 vCPUs (AMD EPYC).", "Together these used 52 vCPU-minutes."]}}